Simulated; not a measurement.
{"formula": "YAu6In", "space_group": "C2/m", "property": "Bader charges", "method": {"name": "r²SCAN, with Bader's analysis of the density", "program": "our DFT code", "known_error": "In our tests on over 100 crystals, our DFT code's and VASP's mean charges of an element differed by 0.01 e in the median, and by about 0.3 e at most, in perchlorates, where our DFT code's match a calculation with all the electrons."}, "notes": ["Sites are numbered by element in the order of the structure's list, and are given only where an element's atoms differ by 0.05 e or more.", "A Bader charge is not an oxidation state: in a salt it's usually smaller, and in an alloy it also counts how the atoms share the space.", "Our own script averages the atoms' charges, and gives any maximum of the density on a bond between two like atoms of a non-metal or metalloid to those atoms.", "Electrons between the atoms, as in an electride, count as an atom's unless the density has a maximum there.", "The values leave out spin–orbit coupling."], "values": {"mean_charges_e": {"Y": 1.85, "Au": -0.45, "In": 0.87}, "charges_of_unlike_sites_e": {"Au1": -0.39, "Au2": -0.52, "Au3": -0.45}, "mean_basin_volumes_Å3": {"Y": 13.5, "Au": 20.6, "In": 15.9}}, "structure": {"cell": {"a": 9.369, "b": 4.406, "c": 8.225, "beta": 115.84}, "sites": [["Y", "2a", 0, 0, 0], ["Au", "4i", 0.2457, 0, 0.3815], ["Au", "4i", 0.2578, 0, 0.8691], ["Au", "4i", 0.4872, 0, 0.2486], ["In", "2c", 0, 0, 0.5]], "relaxed_in": "r²SCAN", "starting_structure": "a calculated one from the Alexandria database"}, "ground_state": {"method": "r²SCAN", "program": "our DFT code", "energy_above_hull_meV_per_atom": 29, "magnetic_order": "none"}, "run_times": {"this_property": ["Our DFT code, r²SCAN single point with Bader charges (8 atoms, 576 k-points): 17 s on 16 vCPUs (AMD EPYC)."]}}